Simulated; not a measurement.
{"material": "amorphous Al₄₇Hf₃₇Si₁₆ oxide", "family": "amorphous high-κ oxides", "design": {"base": "Al", "second": "Hf", "second_percent": 37, "third": "Si", "third_percent": 16, "fourth": null, "fourth_percent": 0, "nitrogen": 0}, "nominal_atomic_percent": {"Al": 17.0, "Hf": 13.38, "O": 63.83, "Si": 5.79}, "method": "The learned potential PET-MAD-S 1.6 cooled 6 melts of about 100 atoms (starting temperature 3900 to 4300 K) at 86 to 94 K/ps, with its pressure corrected to DFT's, to 45% of their starting temperature, and then to 300 K in a few ps. r²SCAN+rVV10 then relaxed each glass's atoms and volume at 0 K. Springs kept the hot anions from pairing. So fast a quench leaves more disorder than a real glass has, and the composition may really crystallise or unmix. VASP then calculated the cells in r²SCAN+rVV10 at one k-point, without spin. A cell counts as relaxed if no force is over 0.15 eV/Å. A learned potential proposes how the ions follow a strain or a field, and directions in which it slides are pinned. That can leave one cell's modulus a fifth too high. The moduli are Voigt's averages, an upper bound. Neighbours are counted within 1.32 times the cation's usual distance to its three nearest anions, and their means are over the cations. The mean bond length averages each kind of bond's median. The formation energy is from the elements' crystals and molecules, whose runs had their own cutoff and k-meshes, with no correction. The electrons' responses are plain r²SCAN's. The spectrum is of independent electrons on a finer mesh, with the empty bands raised by HSE06's shift. Tauc's line is fitted where α is 30,000 to 200,000 per cm, and no gap is given where it ends well below the cells' lowest transitions. The index is at 633 nm, from ε∞ in a finite field, with that spectrum's dispersion.", "check_against_measurements": {"summary": "Against measurements on dense films and bulk glasses of oxides and oxynitrides, this method's mean error, and its root-mean-square error in a change, were: density 1% low and 5% (45 cases); Young's modulus 18% low and 21% (29 cases); index 1% high and 3% (34 cases); dielectric constant κ 3% low and 37% (76 cases); Tauc gap 13% low and 23% (31 cases, and 1 with no value). Over amorphous materials of all sorts, they were 1% high and 2% for 50 bond lengths, and 1% high and 13% for 53 coordination numbers. No formation energy or thermal conductivity was compared.", "properties": {"density": {"bar": "met", "least_change_taken_as_resolved": "12%"}, "Young's modulus": {"bar": "missed, with an error in a change of 21% (23% among films), against a bar of 11% and 64% for predicting no change", "least_change_taken_as_resolved": "26%"}, "refractive index": {"bar": "missed, with an error in a change of 4.1% among films, against a bar of 3.5% and 19% for predicting no change", "least_change_taken_as_resolved": "7%"}, "dielectric constant κ": {"bar": "missed, with an error in a change of 37% (45% among films), against a bar of 15% and 90% for predicting no change", "least_change_taken_as_resolved": "57%"}, "Tauc gap": {"bar": "missed, with an error in a change of 23%, against a bar of 9% and 39% for predicting no change", "least_change_taken_as_resolved": "26%"}, "mean bond length": {"bar": "missed, with an error in a change of 2.7% among films, against a bar of 2% and 22% for predicting no change", "least_change_taken_as_resolved": "4%"}, "mean coordination number": {"bar": "missed, with an error in a change of 13% (15% among films), against a bar of 10% and 69% for predicting no change", "least_change_taken_as_resolved": "17%"}}}, "density_g_per_cm3": {"mean": 5.746, "standard_error": 0.095, "cells": 6}, "youngs_modulus_gpa": {"mean": 141.921, "standard_error": 9.794, "cells": 6}, "refractive_index": {"mean": 1.832, "standard_error": 0.013, "cells": 4}, "static_dielectric_constant": {"mean": 11.624, "standard_error": 0.266, "cells": 4}, "tauc_gap_ev": {"mean": 6.031, "standard_error": 0.067, "cells": 4}, "mean_coordination": {"mean": 5.204, "standard_error": 0.054, "cells": 6}, "mean_bond_length_angstrom": {"mean": 1.927, "standard_error": 0.004, "cells": 6}, "formation_energy_ev_per_atom": {"mean": -3.364, "standard_error": 0.009, "cells": 6}, "reuss_lower_bound_on_youngs_modulus_gpa": 125.594, "neighbours": {"Al": {"O": {"number": 4.647, "median_distance_angstrom": 1.809}}, "Hf": {"O": {"number": 6.388, "median_distance_angstrom": 2.116}}, "O": {"Al": {"number": 1.244, "median_distance_angstrom": 1.809}, "Hf": {"number": 1.341, "median_distance_angstrom": 2.116}, "Si": {"number": 0.365, "median_distance_angstrom": 1.636}}, "Si": {"O": {"number": 4.088, "median_distance_angstrom": 1.636}}}, "spectrum": {"note": "Near and below the gap it includes the defect states that so fast a quench leaves.", "photon_energy_ev": [5.0, 5.5, 6.0, 6.5, 7.0, 7.5, 8.0, 8.5, 9.0], "epsilon_2": [0.0, 0.001, 0.024, 0.234, 0.848, 1.722, 2.535, 2.969, 3.183]}, "notes_on_the_results": {"remarks": ["HSE06's highest filled and lowest empty levels at Γ, which may be a defect's, lie 6.11, 5.51, 5.82, 5.76 eV apart in the cells. It puts the six levels on each side of the gap 1.17 eV further apart, on average, than r²SCAN does.", "Tauc's line is fitted to the cells' mean r²SCAN spectrum of independent electrons, raised by that much, where α is 30,000 to 200,000 cm⁻¹. α first reaches 10,000 cm⁻¹ at 6.25 eV and 100,000 cm⁻¹ at 6.90 eV.", "The cells' own indices are 1.841, 1.863, 1.816, 1.808, and those cells' mean density is 5.777 g/cm³."]}, "run_times": ["melt and quench on the learned potential PET-MAD-S 1.6 (with VASP's single points, to correct its pressure), 6 runs (97 to 102 atoms): 4,329 to 8,425 s each on 4 vCPUs (AMD EPYC, Intel Xeon).", "r²SCAN+rVV10 relaxation in VASP, 6 runs (97 to 102 atoms): 252 to 567 s each on 16 vCPUs (AMD EPYC, Intel Xeon).", "r²SCAN response to a field in VASP, 4 runs (97 to 102 atoms): 633 to 1,356 s each on 16 vCPUs (AMD EPYC, Intel Xeon).", "r²SCAN+rVV10 force constants in VASP, 4 runs (97 to 102 atoms): 456 to 920 s each on 16 vCPUs (AMD EPYC, Intel Xeon).", "r²SCAN+rVV10 elastic constants in VASP, 6 runs (97 to 102 atoms): 637 to 1,121 s each on 16 vCPUs (AMD EPYC, Intel Xeon).", "HSE06 levels in VASP, 4 runs (97 to 102 atoms): 117 to 218 s each on 16 vCPUs (AMD EPYC, Intel Xeon).", "r²SCAN optical spectrum in VASP, 4 runs (97 to 102 atoms): 347 to 985 s each on 16 vCPUs (AMD EPYC, Intel Xeon)."]}